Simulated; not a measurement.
{"formula": "BaNbF6", "space_group": "R-3m", "property": "refractive index and optical absorption", "method": {"name": "r²SCAN by independent particles, moved to HSE06's gap, without excitons, local fields, phonons or spin–orbit coupling", "program": "dft", "known_error": "We have no test on magnets, and in our tests on 54 other crystals with direct gaps over 1.2 eV, it missed the refractive index measured below the gap by 3% on average."}, "notes": ["The onsets share the error of HSE06's gap. In our one test on a magnet of a 4d or 5d metal HSE06's gap was about 2 eV wider than the measured one, and in 44 magnetic insulators of 3d metals it missed by 0.7 eV on average.", "Coordinates of k are in the reciprocal axes of the conventional cell.", "The remaining notes are on the crystal's structure and ground state.", "r²SCAN can choose the wrong magnetic order, or give one to a crystal that really has none."], "caution": "Some of these results are doubtful; see the notes after them.", "values": {"refractive_index_at_long_wavelengths": 1.39, "electronic_permittivity": 1.94, "refractive_index_at_589_nm": 1.42, "refractive_index_at_589_nm_by_polarisation": {"across c": 1.43, "along c": 1.41}, "birefringence_at_long_wavelengths": 0.01, "birefringence_at_589_nm": 0.019, "abbe_number": null, "onset_of_direct_absorption_at_1_per_μm_eV": 2.37, "onset_above_band_gap_eV": 0.1, "onset_of_direct_absorption_at_10_per_μm_eV": 8.31, "direct_absorption_at_589_nm_per_μm": 0, "efficiency_of_an_ideal_solar_cell_0.5_μm_thick_by_direct_absorption_percent": 2.3}, "structure": {"cell": {"a": 6.6, "c": 15.226}, "sites": [["Ba", "3a", 0, 0, 0], ["Nb", "3b", 0, 0, 0.5], ["F", "18h", 0.1464, 0.8536, 0.57]], "relaxed_in": "r²SCAN", "starting_structure": "a calculated one from the Alexandria database"}, "ground_state": {"method": "r²SCAN", "program": "dft", "energy_above_hull_meV_per_atom": 94, "magnetic_order": "ferromagnetic", "kind_of_order_is_decided_in_this_method": false}, "notes_on_the_results": {"notes": ["Every transition is moved up by 1.53 eV, which makes the least direct gap 2.37 eV, as in HSE06. The band gap in HSE06 is 2.27 eV, and without phonons nothing is absorbed between the two.", "The transition across r²SCAN's least direct gap, at the zone-boundary point k = (0, 0.5, 1), is forbidden or nearly so: its Kane energy 2|p|²/m is under 0.01 eV. No transition at that point up to 3.0 eV higher has a mean Kane energy of 1 eV.", "Up to 9 eV, the mean ε₂, smoothed by 0.1 eV, has peaks of 0.21 at 6.2 eV and 2.1 at 8.7 eV.", "The mean index doesn't rise from 656 nm to 486, where it is 1.41 and 1.35, so it has no Abbe number.", "Sunlight (AM1.5G) offers 9.4 mA/cm² above the band gap of 2.27 eV, of which a film 500 nm thick on a mirror, with no reflection at its front, absorbs 1.3 by direct transitions. With only the radiative loss of a perfect absorber with that gap, a film's efficiency would be 2.3%. That is as uncertain as the absorption near the edge.", "The shift exceeds the gap that it corrects, so the strength of the absorption near the edge is uncertain. Where that absorption is strong, the index is uncertain too, even at long wavelengths. In a magnet one shift for all transitions is crude, and those within an ion's own shell, which colour many such crystals, are missing.", "The remaining notes are on the crystal's structure and ground state.", "The crystal's relaxation began in space group Fm-3m with 8 atoms in the primitive cell, and didn't keep that symmetry.", "Another structure of this formula, one from OQMD in space group C2/m, lies 54 meV per atom below the crystal.", "The magnetic order is undecided, since the lowest states are too close to rank with confidence.", "The gap depends on the order: in r²SCAN and on the same k-points, another state, with opposed spins and no net moment, has a gap that is 0.06 eV wider.", "Without a U, the gap in r²SCAN of a compound with moments on an open d shell can be several times too narrow."]}, "run_times": {"this_property": ["HSE06 single point with band energies (8 atoms, 50 k-points, bands at 4 k-points, spin-polarised): 21 s on 16 vCPUs (AMD EPYC).", "r²SCAN single point with independent-particle optics (8 atoms, 6×6×6 k-mesh, 79 bands, k·p interpolation between the k-points, spin-polarised): 50 s on 4 vCPUs (AMD EPYC).", "r²SCAN single point with independent-particle optics (8 atoms, 6×6×6 k-mesh, 1 k-point for the optics, 23 empty bands, spin-polarised): 32 s on 4 vCPUs (AMD EPYC).", "Together these used 11 vCPU-minutes."]}}